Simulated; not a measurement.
{"formula": "B2O3", "space_group": "Cmc2_1", "property": "Raman spectrum", "method": {"name": "harmonic modes at Γ, from force constants, Born charges and Raman tensors by perturbation theory in r²SCAN, with Placzek's formula for a powder's areas at 532 nm and 300 K, off resonance", "program": "The DFT code, with our own scripts for the modes, their symmetries and their areas", "known_error": "In our tests on 40 insulators, half of 110 measured Raman lines were met within 1.4%, and nine in ten within 7%; the line of largest area was the one that is measured strongest in 8 of 10 crystals (whose spectra we took from memory), and no efficiency was set against a measured one."}, "notes": ["Strongest means of largest area. Widths aren't calculated, and a narrow line may stand taller.", "Only a few kinds of bond are examined in naming a mode's motion, so it may also stretch others.", "Stability away from Γ wasn't calculated.", "The remaining notes are on the crystal's structure and ground state.", "The measured crystal that matches it was made under high pressure, and may be only metastable at normal pressure.", "A real form can lie above another if it is made at high pressure or temperature. DFT can also misrank two forms, as r²SCAN puts rutile above anatase, and hcp Co above bcc.", "The gap in r²SCAN is typically 20 to 30% too narrow, by our tests."], "caution": "The crystal's structure or ground state is in some doubt; see the notes after the results.", "structure": {"cell": {"a": 7.809, "b": 4.617, "c": 4.132}, "sites": [["B", "8b", 0.1651, 0.1591, 0], ["O", "4a", 0, 0.2453, 0.9325], ["O", "8b", 0.2091, 0.1304, 0.3505]], "relaxed_in": "r²SCAN", "starting_structure": "a measured one from the Crystallography Open Database"}, "values": {"lines_allowed_by_symmetry": 27, "strongest_line_cm-1": 289, "strongest_line_percent_of_area": 75, "strongest_line_efficiency_1e-9_per_cm_per_sr": 27, "total_efficiency_1e-9_per_cm_per_sr": 36, "lines": [{"frequency_cm-1": 289, "symmetry": "A1", "area_percent_of_strongest": 100, "kinetic_energy_and_motion": "O 92%"}, {"frequency_cm-1": 299, "symmetry": "B2", "area_percent_of_strongest": "<1", "kinetic_energy_and_motion": "O 99%"}, {"frequency_cm-1": 337, "symmetry": "A1", "area_percent_of_strongest": 5, "kinetic_energy_and_motion": "O 91%"}, {"frequency_cm-1": 389, "symmetry": "A2", "area_percent_of_strongest": 1, "kinetic_energy_and_motion": "O 81%, B 19%"}, {"frequency_cm-1": 456, "symmetry": "B2", "area_percent_of_strongest": 1, "kinetic_energy_and_motion": "O 97%"}, {"frequency_cm-1": 528, "symmetry": "A1", "area_percent_of_strongest": 3, "kinetic_energy_and_motion": "O 83%, B 17%"}, {"frequency_cm-1": 558, "symmetry": "A2", "area_percent_of_strongest": 1, "kinetic_energy_and_motion": "O 61%, B 39%"}, {"frequency_cm-1": 590, "symmetry": "B1", "area_percent_of_strongest": "<1", "kinetic_energy_and_motion": "O 83%, B 17%"}, {"frequency_cm-1": 600, "symmetry": "B2", "area_percent_of_strongest": "<1", "kinetic_energy_and_motion": "O 79%, B 21%"}, {"frequency_cm-1": 672, "symmetry": "A2", "area_percent_of_strongest": "<1", "kinetic_energy_and_motion": "B 67%, O 33%"}, {"frequency_cm-1": 699, "symmetry": "A1", "area_percent_of_strongest": "<1", "kinetic_energy_and_motion": "B 78%, O 22%; stretches B–O"}, {"frequency_cm-1": 700, "symmetry": "B1", "area_percent_of_strongest": "<1", "kinetic_energy_and_motion": "B 76%, O 24%"}, {"frequency_cm-1": 778, "symmetry": "A1", "area_percent_of_strongest": 5, "kinetic_energy_and_motion": "O 91%"}, {"frequency_cm-1": 804, "symmetry": "B1", "area_percent_of_strongest": "<1", "kinetic_energy_and_motion": "O 62%, B 38%; stretches B–O"}, {"frequency_cm-1": 816, "symmetry": "A2", "area_percent_of_strongest": 3, "kinetic_energy_and_motion": "O 54%, B 46%; stretches B–O"}, {"frequency_cm-1": 835, "symmetry": "B2", "area_percent_of_strongest": "<1", "kinetic_energy_and_motion": "B 53%, O 47%; stretches B–O"}, {"frequency_cm-1": 859, "symmetry": "A2", "area_percent_of_strongest": "<1", "kinetic_energy_and_motion": "O 64%, B 36%; stretches B–O"}, {"frequency_cm-1": 861, "symmetry": "A1", "area_percent_of_strongest": 2, "kinetic_energy_and_motion": "B 55%, O 45%; stretches B–O"}, {"frequency_cm-1": 881, "symmetry": "B1", "area_percent_of_strongest": 2, "kinetic_energy_and_motion": "O 60%, B 40%; stretches B–O"}, {"frequency_cm-1": 924, "symmetry": "B2", "area_percent_of_strongest": "<1", "kinetic_energy_and_motion": "O 88%"}, {"frequency_cm-1": 957, "symmetry": "A2", "area_percent_of_strongest": 4, "kinetic_energy_and_motion": "B 57%, O 43%; stretches B–O"}, {"frequency_cm-1": 1001, "symmetry": "B1", "area_percent_of_strongest": 1, "kinetic_energy_and_motion": "B 60%, O 40%; stretches B–O"}, {"frequency_cm-1": 1059, "symmetry": "B2", "area_percent_of_strongest": "<1", "kinetic_energy_and_motion": "B 89%"}, {"frequency_cm-1": 1118, "symmetry": "B2", "area_percent_of_strongest": "<1", "kinetic_energy_and_motion": "B 91%; stretches B–O"}, {"frequency_cm-1": 1195, "symmetry": "A1", "area_percent_of_strongest": 1, "kinetic_energy_and_motion": "B 94%; stretches B–O"}, {"frequency_cm-1": 1256, "symmetry": "A2", "area_percent_of_strongest": "<1", "kinetic_energy_and_motion": "O 65%, B 35%; stretches B–O"}, {"frequency_cm-1": 1256, "symmetry": "B1", "area_percent_of_strongest": "<1", "kinetic_energy_and_motion": "O 63%, B 37%; stretches B–O"}], "optical_modes_by_where_symmetry_allows_them": {"Raman": "7A2", "Raman and infrared": "7A1 + 6B1 + 7B2"}, "mean_electronic_permittivity": 2.89}, "ground_state": {"method": "r²SCAN", "program": "dft", "energy_above_hull_meV_per_atom": 11, "magnetic_order": "none"}, "notes_on_the_results": {"notes": ["In the vibration at 289 cm⁻¹, with the largest move of an atom taken as 0.1 Å, the first-order changes of length include +0.01 to +0.02 Å for B–O (1.38 to 1.51 Å long).", "For the three strongest lines, the sites with at least 15% of the kinetic energy are: O1 (49%) and O2 (43%) in the A1 line at 289 cm⁻¹; O2 (76%) and O1 (16%) in the A1 line at 778 cm⁻¹; O1 (51%) and O2 (40%) in the A1 line at 337 cm⁻¹. An element's sites are numbered in the structure's order.", "Polar modes are given at their transverse frequencies, with only the Raman area that is scattered within about 15 cm⁻¹ of those. Their longitudinal and oblique waves scatter at other frequencies, up to 1537 cm⁻¹, and are left out of the lines, the total and the shares.", "The remaining notes are on the crystal's structure and ground state.", "The crystal lies 11 meV per atom above another structure of this formula, a measured one (COD 1510796) in space group P3_121."]}, "run_times": {"this_property": ["r²SCAN DFPT Γ-point phonons, permittivity and Born charges with their ground state (10 atoms, 120 k-points, further k-points of its own for the field's response): 11 s on 16 vCPUs (AMD EPYC).", "r²SCAN DFPT Raman tensors and χ⁽²⁾ with their ground state (10 atoms, 4×4×4 k-mesh, 5×5×5 k-mesh for the density and further k-points of its own for the field's response): 13 s on 16 vCPUs (AMD EPYC).", "Together these used 6.4 vCPU-minutes."]}}